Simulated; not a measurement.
{"formula": "LiYMo3O8", "space_group": "P3m1", "property": "orbital make-up of the electronic states", "method": {"name": "r²SCAN+U (U = 2.7 eV on Mo), with Löwdin's projections of the states", "program": "our DFT code", "known_error": "In our tests on eleven compounds of Cr to Ni, VASP's U, which acts on other orbitals than our DFT code's, gave the d states 1 to 9 points more of the valence edge, in one made the lowest empty state another band's, and moved the d states' centre up by up to 0.4 eV and the anion's p down by up to 0.6 in the five where those were compared, while another choice of orbitals often changes a share by 10 to 60% of itself."}, "notes": ["Our DFT code projects the states on free atoms' orbitals, made orthogonal by Löwdin's method, and our own script averages over energy, so counts and shares are approximate.", "A shell's centre is the mean energy of the middle 80% of its filled states, over all its element's atoms, and its marks are the means around their 10% and 90% points. Its count includes its share of the bonds, so a formally empty shell has one too.", "What a shell has below the lowest energy that is counted, as in the 2s bands of N, O and F, is left out, so its count can be short.", "Energies are from the valence-band top, and states are counted down to −12 eV. A shell may have gaps between its marks, so its centre is a mean and needn't be a level. Weight in a distant band can pull a mark far out, and the centre too.", "The U lowers the filled states of the shell that it acts on and raises the empty ones, so these figures depend on its size.", "The shares of the highest filled and the lowest empty state are means over any states that are degenerate with them. Those within 0.3 eV can differ, since a flatter band nearby can outweigh that state.", "The rest of the states lies in shells that aren't named, such as most elements' outer s, or in no orbital, as between the atoms. Most metals' empty p shells aren't projected on, so their neighbours' counts and shares take in part of that weight.", "The d shell of Y is wide enough to take in part of the neighbours' states, so its weight in the filled states can be too high.", "The remaining notes are on the crystal's structure and ground state.", "In r²SCAN+U, our DFT code puts Mo₂O₃, of which our lists have no measured sample, 0.2 eV per Mo below a mixture of Mo and MoO₂, with the metal at its fitted energy. VASP, whose U acts on other orbitals, puts it 0.1 eV above. So the energy of a reaction in which trivalent Mo changes its valence is unsure by a few tenths of an eV per Mo, which can bear on the energy above the hull.", "The gap in r²SCAN+U may be too narrow, but a U on Mo or W can also open a gap in a crystal that is really a metal.", "r²SCAN+U can choose the wrong magnetic order, or give one to a crystal that really has none."], "caution": "The crystal's structure or ground state is in some doubt; see the notes after the results.", "values": {"filled_shells": {"Y 4d": {"electrons_per_atom": 1.0, "centre_eV": -4.42, "lower_mark_eV": -6.0, "upper_mark_eV": -2.1}, "Mo 4d": {"electrons_per_atom": 3.7, "centre_eV": -3.85, "lower_mark_eV": -6.4, "upper_mark_eV": -0.4}, "O 2p": {"electrons_per_atom": 5.0, "centre_eV": -3.89, "lower_mark_eV": -5.8, "upper_mark_eV": -2.0}}, "shares_within_0.3_eV_of_the_valence_band_top_percent": {"Mo 4d": 53, "O 2p": 43, "Y 4d": 1, "the rest": 4}, "shares_within_0.3_eV_of_the_conduction_band_bottom_percent": {"Mo 4d": 76, "O 2p": 19, "Y 4d": 3, "the rest": 2}, "shares_of_the_highest_filled_state_percent": {"Mo 4d": 48, "O 2p": 48, "Y 4d": 1, "the rest": 3}, "shares_of_the_lowest_empty_state_percent": {"Mo 4d": 79, "O 2p": 14, "Y 4d": 5, "the rest": 2}}, "structure": {"cell": {"a": 6.094, "c": 4.976}, "sites": [["Li", "1a", 0, 0, 0], ["Y", "1b", "1/3", "2/3", 0.0587], ["Mo", "3d", 0.829, 0.171, 0.563], ["O", "1a", 0, 0, 0.3525], ["O", "1c", "2/3", "1/3", 0.7939], ["O", "3d", 0.1529, 0.8471, 0.7958], ["O", "3d", 0.5035, 0.4965, 0.3552]], "relaxed_in": "r²SCAN+U (U = 2.7 eV on Mo)", "starting_structure": "a calculated one from the Materials Project"}, "ground_state": {"method": "r²SCAN+U", "program": "our DFT code", "energy_above_hull_meV_per_atom": 83, "magnetic_order": "antiferromagnetic", "kind_of_order_is_decided_in_this_method": false}, "notes_on_the_results": {"notes": ["The remaining notes are on the crystal's structure and ground state.", "Started from a learned potential's guess instead, DFT relaxes the crystal into another form, with space group P3m1 and 11.54 Å³ per atom, which is 3 meV per atom lower.", "In its magnetic order, a distortion strains the crystal by up to 0.9% and shifts atoms by up to 0.06 Å, which is averaged out in the structure that is given.", "The electrons with a U may settle in several states, and this is the lowest that a search found in this cell.", "A U works against bonds between atoms of Mo or W, and favours moments in their place: in our tests with r²SCAN, it removed the pairs of MoO₂'s measured structure, and took the real La₂Mo₂O₇ from 9 to 67 meV per atom above the hull. Here such atoms have moments and lie near enough to bond, so those moments, the structure and any gap may be false, and the crystal may seem more stable than it is."]}, "run_times": {"this_property": ["Our DFT code, r²SCAN+U single point with density of states (26 atoms, 60 k-points, 594-point k-mesh for the density of states, spin-polarised): 14 min on 16 vCPUs (AMD EPYC)."]}}